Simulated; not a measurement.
{"material": "amorphous Si₅₄K₃₀B₈Na₈ oxide", "nominal_atomic_percent": {"B": 3.35, "K": 12.55, "Na": 3.35, "O": 58.16, "Si": 22.59}, "how_its_cells_were_made": "The learned potential PET-MAD-S 1.6 cooled 6 melts of about 99 atoms (starting temperature 3800 to 4500 K) at 100 to 120 K/ps, with its pressure corrected to DFT's, to 45% of their starting temperature, and then to 300 K in a few ps. VASP, in r²SCAN+rVV10 without spin, then relaxed each glass's atoms and volume at 0 K. Springs kept the hot anions from pairing. So fast a quench leaves more disorder than a real glass has, and the composition may really crystallise or unmix.", "caution": "Some of these results are doubtful; see the notes after them.", "cell": "Number 2 of 6. One cell's values scatter about the glass's.", "atoms_in_the_cell": {"B": 3, "K": 13, "Na": 4, "O": 59, "Si": 23}, "structure": {"method": "A learned potential's quench, last relaxed in r²SCAN+rVV10 by our DFT code.", "cubic_cell_side_angstrom": 11.942, "positions_angstrom": {"B": [[4.49, 2.22, 4.71], [10.98, 8.49, 0.9], [4.63, 0.53, 10.27]], "K": [[10.56, 11.19, 2.55], [4.47, 8.82, 4.56], [6.74, 4.01, 9.79], [1.71, 1.78, 3.11], [7.04, 0.85, 0.71], [2.13, 10.99, 11.35], [3.19, 2.91, 11.42], [5.01, 4.78, 2.06], [11.72, 6.27, 3.8], [7.27, 7.77, 2.12], [6.21, 11.54, 7.3], [2.9, 5.24, 5.26], [11.22, 7.86, 9.75]], "Na": [[6.21, 3.07, 6.83], [0.0, 3.83, 9.17], [8.21, 5.1, 4.14], [3.25, 1.8, 7.58]], "O": [[10.79, 0.41, 11.88], [4.25, 3.99, 7.41], [4.14, 5.07, 9.89], [1.27, 1.46, 0.39], [1.18, 9.57, 3.06], [11.8, 0.69, 7.35], [8.29, 7.3, 4.51], [10.84, 11.4, 5.22], [10.88, 1.99, 5.26], [7.55, 5.27, 1.95], [11.24, 10.05, 7.42], [11.18, 2.08, 1.93], [1.78, 10.2, 5.58], [9.05, 7.56, 7.14], [11.1, 2.96, 11.34], [11.34, 8.02, 2.1], [3.59, 6.47, 0.12], [9.18, 5.2, 8.26], [8.43, 10.57, 1.24], [4.5, 7.36, 2.41], [0.86, 3.76, 4.6], [6.24, 8.68, 8.9], [2.2, 3.43, 9.03], [7.34, 8.99, 11.36], [8.73, 2.94, 1.77], [4.48, 7.42, 7.18], [4.64, 0.4, 11.53], [11.18, 5.5, 10.63], [2.48, 5.91, 8.0], [6.79, 6.4, 7.77], [0.18, 9.11, 0.35], [4.07, 2.93, 3.76], [1.79, 11.04, 8.06], [8.14, 3.96, 6.12], [5.86, 6.87, 10.78], [2.0, 7.65, 4.79], [10.27, 3.91, 3.74], [10.77, 4.63, 1.31], [8.82, 4.44, 11.57], [9.44, 10.41, 10.65], [4.12, 10.2, 6.87], [11.72, 11.29, 9.68], [10.78, 4.47, 6.24], [9.75, 8.42, 0.32], [2.11, 8.55, 7.67], [9.2, 0.59, 6.94], [6.47, 3.39, 0.34], [7.33, 1.84, 8.41], [2.66, 8.95, 1.02], [4.5, 0.71, 9.04], [11.54, 8.84, 5.05], [8.3, 7.22, 9.69], [4.87, 1.51, 5.68], [9.51, 0.83, 9.58], [9.1, 9.61, 5.72], [9.84, 2.83, 7.99], [3.57, 7.63, 9.67], [1.75, 7.01, 1.95], [6.74, 8.58, 6.29]], "Si": [[10.22, 3.39, 2.21], [4.27, 6.51, 10.62], [8.3, 8.19, 5.79], [3.25, 4.5, 8.53], [8.37, 6.56, 8.2], [3.12, 7.39, 8.11], [1.21, 8.99, 4.62], [3.27, 7.46, 1.43], [9.39, 4.1, 7.05], [11.67, 1.76, 0.36], [0.19, 11.24, 8.12], [7.79, 4.09, 0.92], [2.58, 10.02, 7.01], [10.64, 0.75, 6.21], [10.68, 9.91, 5.87], [10.47, 4.51, 11.62], [1.11, 8.55, 1.73], [5.99, 7.83, 7.51], [11.31, 3.54, 4.99], [8.73, 9.68, 11.93], [10.35, 11.73, 10.46], [8.85, 1.55, 8.27], [6.93, 7.96, 10.21]]}}, "density": {"method": "The volume that VASP's r²SCAN+rVV10 gave after the learned potential's quench.", "known_error": "It was 4% from the measured density (root mean square) in 45 oxide glasses and dense films.", "g_per_cm3": 2.17}, "thermal_conductivity": {"method": "Calculated by the harmonic theory of Allen and Feldman, in r²SCAN+rVV10 without spin, by our plane-wave PAW DFT code. That relaxed the cell's atoms again at its volume, to 0.003 eV/Å, and found its force constants by perturbation theory, at 500 eV and Γ. They were interpolated to 4×4×4 wavevectors, with the long-ranged forces of the Born charges. A mode's diffusivity sums its couplings to the others by the heat flux, and we gave that sum's delta function a Gaussian's standard deviation of 1.2 meV, which is four spacings of the lower half of the modes. The modes have Bose–Einstein statistics, and the structure is frozen at every temperature. Anharmonicity, the long free paths of sound waves, any electrons' heat and a film's interfaces are left out.", "known_error": "It usually reads low, and it failed its check on films. For about 55 bulk oxide glasses at room temperature, it gave a median 0.8 of the measured value, and 0.65 to 1.1 for eight in ten. About a quarter of those were measured as diffusivities, which we multiplied by our own heat capacities. For 19 oxide and nitride films the median was 0.8 too, but that range was 0.5 to 1.6, and it predicted the changes between one laboratory's films no better than assuming none. In–Zn and In–Ga–Zn oxides read 0.45 to 0.75, and no oxide of Hf or Zr could be checked. Other temperatures are nearly unchecked, and the cold values can be much lower still, as Si₃N₄'s was at 100 K.", "at_300_k_w_per_m_k": 0.509, "along_x_y_and_z_at_300_k_w_per_m_k": [0.491, 0.459, 0.576], "by_temperature_w_per_m_k": {"100 K": 0.309, "150 K": 0.389, "200 K": 0.442, "250 K": 0.48, "300 K": 0.509, "400 K": 0.549, "500 K": 0.574, "600 K": 0.591}}, "dielectric_response": {"method": "Perturbation theory in r²SCAN+rVV10 by our DFT code, on a shifted 2×2×2 mesh, with the ions' part from the harmonic modes at Γ. One soft mode can dominate that part in a cell.", "known_error": "These weren't themselves checked against measurements. In 356 oxide cells both constants were a median 2% above those of a method in VASP, whose static constant erred by about 25% against measured oxides. That one was 1.6 to 1.8 times too high for five of nine films with much La or Zr, and only 0.4 to 0.6 of the four highest measured constants, those of Nb₂O₅, SrTa₂O₆, LaLuO₃ and a bismuth borate.", "electronic_dielectric_constant": 2.12, "static_dielectric_constant": 5.54, "mean_born_charges_e": {"B": 1.4, "K": 1.16, "Na": 1.04, "O": -1.53, "Si": 2.9}}, "notes_on_the_results": {"caution": ["In this cell, as last relaxed in r²SCAN+rVV10 by our DFT code, boron has only two neighbours within 2 Å at 2 of 3 sites. The learned potential's fast quench often leaves such atoms, which a real glass needn't have. In r²SCAN+rVV10, cells with them typically have a harmonic mode at 1,800 to 2,100 cm⁻¹, which cells without them lack."]}, "run_times": ["r²SCAN+rVV10 relaxation, perturbation theory with a field and Allen–Feldman sums in our DFT code (102 atoms): 572 s on 16 vCPUs (AMD EPYC)."]}